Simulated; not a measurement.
{"title": "H₂(g) + Cl* → H* + HCl(g), at a surface Si atom on Cl-covered Si(001)-2×1, strained by −1.5% in its plane", "sort": "exchange with a surface group", "process": "epitaxy on Si from the vapour, or its doping, pretreatment or contamination", "equation": "H₂(g) + Cl* → H* + HCl(g)", "surface": "Cl-covered Si(001)-2×1, strained by −1.5% in its plane: rows of dimers, eight to a cell. Each dangling bond bears Cl. The site is a surface Si atom. In the equation, * marks a group on the surface.", "molecules": ["hydrogen"], "series": [{"series": "exchange with a surface group, as the strain changes (reaction: H₂(g) + Cl* → H* + HCl(g); crystal: Si; face: (001)-2×1; cover of the other sites: Cl; at a surface Si atom)", "what_changes": "the strain", "here": "strained by −1.5% in its plane"}, {"series": "exchange with a surface group, as the reaction changes (crystal: Si; face: (001)-2×1; cover of the other sites: Cl; strain: strained by −1.5% in its plane; at a surface Si atom)", "what_changes": "the reaction", "here": "H₂(g) + Cl* → H* + HCl(g)"}], "method": {"slab": "The slab has 7 atomic layers, and was built, before its strain, at the bulk's r²SCAN+rVV10 lattice constants. Its lowest two layers are held, as is the underside's ending of H. The top's reconstruction and cover were chosen, and weren't tested against others. For this record DFT relaxed all but the 64 held atoms of the slab's 160 (Si₁₁₂H₃₂Cl₁₆), in a periodic cell of 15.14 by 15.14 Å at 90° (2.29 nm²) that is 25 Å high.", "dft": "Plane-wave PAW DFT in our DFT code, with a cutoff of 510 eV (around which the plane waves fade out), the single k-point (0.25, 0.25), Gaussian smearing of 0.02 eV and a dipole correction. Each gas is one molecule in a box, at the same cutoff. Structures were converged on r²SCAN+rVV10's own forces, to 0.03 eV/Å unless a doubt says otherwise, by our optimiser, in which a learned potential only chooses the next point. Each energy is then a single point with a search for lower electronic states, magnetic ones included. The values in HSE06-D3(BJ), rev-vdW-DF2, RPBE and ωB97M-V are such single points on r²SCAN+rVV10's structures, and not those methods' own minima or saddles. RPBE has no dispersion term, so can put a state that dispersion binds, as it does a large adsorbed molecule, far too high.", "search": "Paths were searched with the potential PET-MAD (PET-MAD-S 1.6, learned from r²SCAN without spin), with D3(BJ) added. From 1 choice of reacting atoms it relaxed 112 poses with the bonds half made, tried to climb from 16 of them to saddles, and drove the bonds from 10 other starts, and found 26 paths, repeats included. One of the lowest paths was then tried in DFT. Each saddle has a negative curvature in DFT, and was followed down on both sides. A lower path, or another reaction altogether, may exist. Any barrier between the gas and the path's start wasn't searched for in DFT.", "clusters": "A value “on a cluster” is the slab's in ωB97M-V, plus the named method's less ωB97M-V's on H11ClSi4, which is cut from each structure around the reacting atoms, with H on its 9 cut bonds. A gas is its own cluster. Those runs are our DFT code's, all-electron and scalar-relativistic, with the functionals in x2c-TZVPPall with added diffuse functions, and with no counterpoise correction. CCSD(T) is on restricted Hartree–Fock orbitals, with a frozen core and frozen natural orbitals, in x2c-TZVPPall, and MP2 adds the step to x2c-QZVPPall with diffuse functions, without extrapolating. Whatever the cluster leaves out, such as most of a molecule's binding by dispersion, stays the hybrid's. As a test of the cut, the change from r²SCAN+rVV10 to ωB97M-V in the barrier differs by 0.05 eV between cluster and slab, or 2% of that value.", "zero_point_terms": "They are harmonic, from the vibrations of 7 atoms at and around the reacting bonds, with all the others held. Each is for r²SCAN+rVV10's own states, and needn't suit a method whose value is between others.", "warnings": "The optimiser's points go through the program's interface for dynamics, which can warn of a trajectory's energy whenever the search jumps to an unrelated structure. A real change of electronic state at a given structure shows against its single point, and is then listed as a doubt."}, "known_errors": ["This sort of step hasn't been checked against measurements. Where 17 of our saddles' energies from the gas were set against experiments, mostly for small molecules on silicon and metals, r²SCAN+rVV10 was off by 0.38 eV on average (70% of their mean size), and too low in 16. On the same structures the error was 0.30 eV (55%) in rev-vdW-DF2, 0.28 eV (51%) in RPBE.", "In 94 random steps of this kind, a second search with two to four times the tries found a path more than 0.1 eV lower, or one with no barrier, in 6, where barriers averaged 1.0 eV. Six slower ones hadn't ended, and neither search can find a mechanism that wasn't among its routes.", "On our structures, mostly of non-metals, VASP's single points repeated 133 of r²SCAN+rVV10's barriers to 0.008 eV on average (1% of their mean size), and 159 reaction energies to 0.012 eV (1%). A finer k-mesh moved such values by under 0.01 eV on average (under 1%), and by 0.17 eV at most.", "Energies are electronic ones, extrapolated to no smearing, with no zero-point, thermal or entropy terms and no spin–orbit coupling. They hold for this slab and coverage, and the slab's size wasn't varied for this case."], "reacting_bonds": {"site_and_mechanism": "the two bonds swap partners", "bonds_to_form": ["H161–Si11", "H162–Cl159"], "bonds_to_break": ["H161–H162", "Si11–Cl159"]}, "outcome": "One saddle was found on the path.", "values": [{"quantity": "barrier", "definition": "The energy of the saddle less that of the path's start.", "eV": {"r²SCAN+rVV10": 2.05, "CCSD(T) on a cluster": 2.24, "HSE06-D3(BJ)": 2.05, "rev-vdW-DF2": 2.0, "RPBE": 2.39, "ωB97M-V": 2.16}, "agreement": "The slab's 4 methods with dispersion span 0.16 eV, or 8% of r²SCAN+rVV10's value.", "zero_point_term_to_add_eV": {"r²SCAN+rVV10": 0.04}}, {"quantity": "saddle's energy from the gas", "definition": "The energy of the saddle less that of the reactants apart. It's negative where the saddle lies below the gas's level.", "eV": {"r²SCAN+rVV10": 2.02, "CCSD(T) on a cluster": 2.2, "HSE06-D3(BJ)": 2.0, "rev-vdW-DF2": 1.97, "RPBE": 2.41, "ωB97M-V": 2.12}, "agreement": "The slab's 4 methods with dispersion agree on the sign, and span 0.15 eV, or 7% of r²SCAN+rVV10's value. RPBE, without dispersion, has the same sign as r²SCAN+rVV10.", "zero_point_term_to_add_eV": {"r²SCAN+rVV10": 0.08}}, {"quantity": "reverse barrier", "definition": "The energy of the saddle less that of the path's end.", "eV": {"r²SCAN+rVV10": 1.4, "CCSD(T) on a cluster": 1.65, "HSE06-D3(BJ)": 1.44, "rev-vdW-DF2": 1.35, "RPBE": 1.9, "ωB97M-V": 1.55}, "agreement": "The slab's 4 methods with dispersion span 0.20 eV, or 14% of r²SCAN+rVV10's value.", "zero_point_term_to_add_eV": {"r²SCAN+rVV10": -0.03}}, {"quantity": "adsorption energy", "definition": "The energy of the path's start less that of the reactants apart. It's negative where the gas binds, before it reacts. Only places near the reacting sites were searched.", "eV": {"r²SCAN+rVV10": -0.03, "CCSD(T) on a cluster": -0.04, "HSE06-D3(BJ)": -0.05, "rev-vdW-DF2": -0.04, "RPBE": 0.02, "ωB97M-V": -0.04}, "agreement": "The slab's 4 methods with dispersion agree on the sign, and span 0.02 eV.", "zero_point_term_to_add_eV": {"r²SCAN+rVV10": 0.03}}, {"quantity": "reaction energy", "definition": "The energy of the products apart less that of the reactants apart. It's negative where the step releases energy. The surface after was relaxed from this path's end, and may not be in its lowest form.", "eV": {"r²SCAN+rVV10": 0.76, "CCSD(T) on a cluster": 0.69, "HSE06-D3(BJ)": 0.73, "rev-vdW-DF2": 0.75, "RPBE": 0.46, "ωB97M-V": 0.71}, "agreement": "The slab's 4 methods with dispersion agree on the sign, and span 0.05 eV, or 7% of r²SCAN+rVV10's value. RPBE, without dispersion, has the same sign as r²SCAN+rVV10.", "zero_point_term_to_add_eV": {"r²SCAN+rVV10": 0.08}}, {"quantity": "reaction energy before anything leaves", "definition": "The energy of the path's end less that of the reactants apart.", "eV": {"r²SCAN+rVV10": 0.62, "CCSD(T) on a cluster": 0.54, "HSE06-D3(BJ)": 0.56, "rev-vdW-DF2": 0.61, "RPBE": 0.51, "ωB97M-V": 0.57}, "agreement": "The slab's 4 methods with dispersion agree on the sign, and span 0.06 eV, or 10% of r²SCAN+rVV10's value. RPBE, without dispersion, has the same sign as r²SCAN+rVV10.", "zero_point_term_to_add_eV": {"r²SCAN+rVV10": 0.1}}, {"quantity": "desorption energy of what leaves", "definition": "The energy of the products apart less that of the path's end. It includes the surface's relaxation afterwards, and no barrier to it was searched for.", "eV": {"r²SCAN+rVV10": 0.14, "CCSD(T) on a cluster": 0.14, "HSE06-D3(BJ)": 0.17, "rev-vdW-DF2": 0.14, "RPBE": -0.05, "ωB97M-V": 0.14}, "agreement": "The slab's 4 methods with dispersion agree on the sign, and span 0.03 eV, or 21% of r²SCAN+rVV10's value. RPBE, without dispersion, has the opposite sign to r²SCAN+rVV10.", "zero_point_term_to_add_eV": {"r²SCAN+rVV10": -0.02}}], "rate_constants": {"about": "log₁₀ of rates in s⁻¹ over one saddle at one site, by harmonic transition-state theory. Each takes its method's energies, and r²SCAN+rVV10's quantum vibrations of the atoms that the zero-point terms cover, with those under 50 cm⁻¹ raised to that. The spread is that of the methods with dispersion. It isn't the whole error, since tunnelling, other paths, anharmonic motion and the other atoms' entropy are left out. None is given where a barrier is too low for the theory, or from a molecule that the method binds by under 3kT. They haven't been checked against measurements, and aren't rates of growth or etching.", "tables": [{"of": "From the gas over the saddle. It's for a free site and an ideal gas at 1 Torr, and holds while adsorbed molecules mostly desorb again. None is given where they would mostly fill the site.", "rates": [{"celsius": 400, "log10_per_second": {"r²SCAN+rVV10": -11.1, "CCSD(T) on a cluster": -12.4, "HSE06-D3(BJ)": -11.0, "rev-vdW-DF2": -10.7, "RPBE": -14.0, "ωB97M-V": -11.8}, "spread_in_decades": 1.7}, {"celsius": 600, "log10_per_second": {"r²SCAN+rVV10": -7.6, "CCSD(T) on a cluster": -8.6, "HSE06-D3(BJ)": -7.5, "rev-vdW-DF2": -7.3, "RPBE": -9.8, "ωB97M-V": -8.1}, "spread_in_decades": 1.3}, {"celsius": 800, "log10_per_second": {"r²SCAN+rVV10": -5.4, "CCSD(T) on a cluster": -6.2, "HSE06-D3(BJ)": -5.3, "rev-vdW-DF2": -5.1, "RPBE": -7.2, "ωB97M-V": -5.8}, "spread_in_decades": 1.1}, {"celsius": 1000, "log10_per_second": {"r²SCAN+rVV10": -3.8, "CCSD(T) on a cluster": -4.5, "HSE06-D3(BJ)": -3.7, "rev-vdW-DF2": -3.6, "RPBE": -5.3, "ωB97M-V": -4.2}, "spread_in_decades": 0.9}]}]}, "states": {"about": "All of these are r²SCAN+rVV10's, unless a key names another method. An atom's number is its place in the cell, and a bonded neighbour is any atom within about 1.3 times the sum of the covalent radii, which at a saddle can be a mere contact. Energies count from the surface before the step, with any arriving gas far away. An imaginary wavenumber is from DFT's curvature along a direction that the optimiser's model gave, so its size is a lower limit. Stiff vibrations are the harmonic ones above 1300 cm⁻¹, of the atoms around the reacting bonds alone. Bader's charges are left out where their basins were doubtful, and on a slab with covalent bonds between like atoms, where their signs can mislead. Löwdin's are on another scale, and are too positive by the electrons that their orbitals miss, as their mean shows. A slab's gap and edges are those of the whole thin slab at its k-points, surface states and underside included, so they aren't the material's own. Those points omit Γ, so they can overstate even the slab's gap, and serve only to compare states. Where a molecule has no bound empty level, its LUMO is a state of its box. The dipole is the whole cell's, and is positive where its positive end is on top.", "in_order": [{"state": "the surface before the step", "is": "a minimum", "lengths_Å": {"Si11–Cl159": 2.06}, "bonded_neighbours_Å": {"Si11": "Cl159 2.06, Si23 2.34, Si27 2.34, Si12 2.41", "Cl159": "Si11 2.06"}, "loewdin_charges_e": {"Si11": 0.37, "Cl159": -0.19, "mean of all atoms": 0.04}, "gap_eV": {"r²SCAN+rVV10": 1.74, "HSE06-D3(BJ)": 2.22}, "band_edges_from_the_vacuum_eV": {"r²SCAN+rVV10": {"highest_filled": -6.27, "lowest_empty": -4.53}, "HSE06-D3(BJ)": {"highest_filled": -6.62, "lowest_empty": -4.4}}, "dipole_e_Å": -1.13}, {"state": "the arriving gas", "is": "a molecule of H₂", "lengths_Å": {"H161–H162": 0.74}, "stiff_vibrations_per_cm": [4431], "bonded_neighbours_Å": {"H161": "H162 0.74", "H162": "H161 0.74"}, "loewdin_charges_e": {"H161": 0.04, "H162": 0.04, "mean of all atoms": 0.04}, "homo_lumo_gap_eV": {"r²SCAN+rVV10": 10.91, "HSE06-D3(BJ)": 11.48}}, {"state": "the path's start", "is": "a minimum", "energy_eV": -0.03, "lengths_Å": {"H161–Si11": 4.91, "H162–Cl159": 3.46, "H161–H162": 0.74, "Si11–Cl159": 2.06}, "stiff_vibrations_per_cm": [4420], "bonded_neighbours_Å": {"Si11": "Cl159 2.06, Si23 2.34, Si27 2.34, Si12 2.41", "Cl159": "Si11 2.06", "H161": "H162 0.74", "H162": "H161 0.74"}, "loewdin_charges_e": {"Si11": 0.37, "Cl159": -0.19, "H161": 0.04, "H162": 0.04, "mean of all atoms": 0.04}, "gap_eV": {"r²SCAN+rVV10": 1.74, "HSE06-D3(BJ)": 2.22}, "dipole_e_Å": -1.14}, {"state": "the saddle", "is": "a saddle", "energy_eV": 2.02, "lengths_Å": {"H161–Si11": 1.69, "H162–Cl159": 1.73, "H161–H162": 0.9, "Si11–Cl159": 2.64}, "angles_deg": {"H162–H161–Si11": 85, "Cl159–Si11–H161": 70, "H161–H162–Cl159": 161, "Si11–Cl159–H162": 44}, "imaginary_wavenumber_per_cm": 668, "stiff_vibrations_per_cm": [1429, 2311], "bonded_neighbours_Å": {"Si11": "H161 1.69, H162 1.85, Si27 2.32, Si23 2.32, Si12 2.40, Cl159 2.64", "Cl159": "Si11 2.64", "H161": "H162 0.90, Si11 1.69", "H162": "H161 0.90, Si11 1.85"}, "loewdin_charges_e": {"Si11": 0.35, "Cl159": -0.41, "H161": 0.04, "H162": 0.21, "mean of all atoms": 0.04}, "gap_eV": {"r²SCAN+rVV10": 1.74, "HSE06-D3(BJ)": 2.22}, "dipole_e_Å": -1.07}, {"state": "the path's end", "is": "a minimum", "energy_eV": 0.62, "lengths_Å": {"H161–Si11": 1.49, "H162–Cl159": 1.28, "H161–H162": 2.75, "Si11–Cl159": 4.54}, "stiff_vibrations_per_cm": [2190, 2896], "bonded_neighbours_Å": {"Si11": "H161 1.49, Si27 2.34, Si23 2.34, Si12 2.40", "Cl159": "H162 1.28", "H161": "Si11 1.49", "H162": "Cl159 1.28"}, "loewdin_charges_e": {"Si11": 0.15, "Cl159": -0.19, "H161": -0.02, "H162": 0.26, "mean of all atoms": 0.04}, "gap_eV": {"r²SCAN+rVV10": 1.76, "HSE06-D3(BJ)": 2.24}, "dipole_e_Å": -1.23}, {"state": "the surface after the step", "is": "a minimum", "lengths_Å": {"H161–Si11": 1.49}, "stiff_vibrations_per_cm": [2193], "bonded_neighbours_Å": {"Si11": "H161 1.49, Si23 2.34, Si27 2.34, Si12 2.40", "H161": "Si11 1.49"}, "loewdin_charges_e": {"Si11": 0.16, "H161": -0.01, "mean of all atoms": 0.04}, "gap_eV": {"r²SCAN+rVV10": 1.76, "HSE06-D3(BJ)": 2.24}, "band_edges_from_the_vacuum_eV": {"r²SCAN+rVV10": {"highest_filled": -6.24, "lowest_empty": -4.49}, "HSE06-D3(BJ)": {"highest_filled": -6.59, "lowest_empty": -4.35}}, "dipole_e_Å": -1.08}, {"state": "the leaving gas", "is": "a molecule of HCl", "lengths_Å": {"H162–Cl159": 1.28}, "stiff_vibrations_per_cm": [2971], "bonded_neighbours_Å": {"Cl159": "H162 1.28", "H162": "Cl159 1.28"}, "loewdin_charges_e": {"Cl159": -0.19, "H162": 0.28, "mean of all atoms": 0.05}, "homo_lumo_gap_eV": {"r²SCAN+rVV10": 7.77, "HSE06-D3(BJ)": 8.29}}]}, "structures": {"about": "Positions in Å of the reacting groups and the atoms that hold them, with the vacuum along +z. The slab is periodic in its plane, so two bonded atoms may be printed a cell apart. The minima and saddles are r²SCAN+rVV10's.", "the path's start": "Si11 8.26 7.57 15.09; Si12 10.67 7.57 15.09; Si23 7.65 5.68 13.85; Si27 7.65 9.46 13.85; Cl159 7.56 7.57 17.02; H161 9.86 5.74 19.36; H162 9.12 5.66 19.45", "the saddle": "Si11 8.32 7.57 14.94; Si12 10.71 7.57 15.03; Si23 7.67 5.65 13.82; Si27 7.67 9.49 13.82; Cl159 5.90 7.56 16.01; H161 8.43 7.59 16.63; H162 7.52 7.58 16.61", "the path's end": "Si11 8.24 7.58 15.12; Si12 10.65 7.57 15.10; Si23 7.66 5.70 13.85; Si27 7.66 9.45 13.85; Cl159 6.58 6.69 19.24; H161 7.70 7.58 16.51; H162 6.65 5.80 18.32"}, "run_times": ["relaxations with the learned potential PET-MAD and D3(BJ) (160 atoms): 39 s on 8 vCPUs (AMD EPYC).", "search for the step's paths with the learned potential PET-MAD and D3(BJ) (162 atoms): 2,997 s on 16 vCPUs (AMD EPYC).", "r²SCAN+rVV10 relaxation in our DFT code, with the learned potential PET-MAD choosing the steps, 3 runs (160 to 162 atoms): 68 to 83 s each on 16 vCPUs (AMD EPYC).", "r²SCAN+rVV10 single point in our DFT code, with a search for lower electronic states, 6 runs (160 to 162 atoms): 132 to 170 s each on 16 vCPUs (AMD EPYC).", "r²SCAN+rVV10 relaxation of a molecule in our DFT code, with the learned potential PET-MAD choosing the steps, 2 runs (2 atoms): 15 to 26 s each on 8 vCPUs (AMD EPYC, Intel Xeon).", "r²SCAN+rVV10 single point of a molecule in our DFT code, with a search for lower electronic states, 2 runs (2 atoms): 18 to 27 s each on 8 vCPUs (AMD EPYC, Intel Xeon).", "r²SCAN+rVV10 search for saddles and their ends in our DFT code, with the learned potential PET-MAD choosing the steps (162 atoms): 999 s on 16 vCPUs (AMD EPYC).", "rev-vdW-DF2 single point of a molecule in our DFT code, with a search for lower electronic states, 2 runs (2 atoms): 9 to 16 s each on 8 vCPUs (AMD EPYC, Intel Xeon).", "RPBE single point of a molecule in our DFT code, with a search for lower electronic states, 2 runs (2 atoms): 6 to 11 s each on 8 vCPUs (AMD EPYC, Intel Xeon).", "HSE06-D3(BJ) single point of a molecule in our DFT code, with a search for lower electronic states, 2 runs (2 atoms): 9 to 22 s each on 8 vCPUs (AMD EPYC, Intel Xeon).", "ωB97M-V single point of a molecule in our DFT code, with a search for lower electronic states, 2 runs (2 atoms): 22 to 56 s each on 8 vCPUs (AMD EPYC, Intel Xeon).", "rev-vdW-DF2 single point in our DFT code, with a search for lower electronic states (160 atoms): 123 s on 16 vCPUs (AMD EPYC).", "RPBE single point in our DFT code, with a search for lower electronic states (160 atoms): 95 s on 16 vCPUs (AMD EPYC).", "HSE06-D3(BJ) single point in our DFT code, with a search for lower electronic states (160 atoms): 19 s on one H200.", "ωB97M-V single point in our DFT code, with a search for lower electronic states (160 atoms): 67 s on one H200.", "rev-vdW-DF2 single points on 4 structures in our DFT code, with a search for lower electronic states (162 atoms): 337 s on 16 vCPUs (AMD EPYC).", "RPBE single points on 4 structures in our DFT code, with a search for lower electronic states (162 atoms): 325 s on 16 vCPUs (AMD EPYC).", "HSE06-D3(BJ) single points on 4 structures in our DFT code, with a search for lower electronic states (162 atoms): 120 s on one H200.", "ωB97M-V single points on 4 structures in our DFT code, with a search for lower electronic states (162 atoms): 273 s on one H200.", "r²SCAN+rVV10 force constants by finite differences in our DFT code, 5 runs (160 to 162 atoms): 379 to 1,379 s each on 16 vCPUs (AMD EPYC, Intel Xeon).", "r²SCAN+rVV10 force constants by finite differences in our DFT code, 2 runs (2 atoms): 22 to 49 s each on 8 vCPUs (AMD EPYC, Intel Xeon).", "single points of a molecule or a capped cluster in HSE06-D3(BJ), ωB97M-V, r²SCAN+rVV10, in a triple-zeta basis, in our DFT code, 7 runs (2 to 16 atoms): 5 to 10 s each on 8 vCPUs (AMD EPYC).", "CCSD(T) of a molecule or a capped cluster in a triple-zeta basis, with MP2 in a quadruple-zeta one, in our DFT code, 7 runs (2 to 16 atoms): 5 to 145 s each on 8 vCPUs (AMD EPYC, Intel Xeon)."]}